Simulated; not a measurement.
{"formula": "C9H4N3OSTl", "space_group": "P2_1/c", "property": "spin–orbit splittings at the band edges", "method": {"name": "r²SCAN with spin–orbit coupling", "program": "dft", "known_error": "In our tests on 11 semiconductors with no atom heavier than tellurium, r²SCAN's split-off energies were typically 5% under the measured ones (in Carrier and Wei, arXiv:cond-mat/0403409), while its gaps are usually too narrow, and its spin splittings have had only one test against measurement (Sakano et al., arXiv:1205.3005)."}, "notes": ["The bands, and so the gap, were made self-consistent with spin–orbit coupling, with no atom moved.", "The crystal has an inversion, which with time reversal keeps every level twofold, so no band's spins are split.", "Coordinates of k are in the reciprocal axes of the conventional cell.", "The remaining notes are on the crystal's structure and ground state.", "The gap in r²SCAN+rVV10 is typically 20 to 30% too narrow, by our tests."], "structure": {"cell": {"a": 14.817, "b": 4.201, "c": 15.276, "beta": 88.3}, "sites": [["Tl", "4e", 0.0962, 0.1925, 0.0961], ["C", "4e", 0.0891, 0.0544, 0.3288], ["C", "4e", 0.1546, 0.6732, 0.8518], ["C", "4e", 0.2224, 0.7155, 0.2899], ["C", "4e", 0.2932, 0.61, 0.164], ["C", "4e", 0.3105, 0.6033, 0.0736], ["C", "4e", 0.3505, 0.0586, 0.7199], ["C", "4e", 0.384, 0.0686, 0.5412], ["C", "4e", 0.4243, 0.2307, 0.6873], ["C", "4e", 0.4406, 0.233, 0.5974], ["O", "4e", 0.083, 0.7275, 0.9817], ["N", "4e", 0.0325, 0.2408, 0.3196], ["N", "4e", 0.1498, 0.6926, 0.4302], ["N", "4e", 0.2219, 0.736, 0.7057], ["H", "4e", 0.2673, 0.7336, 0.03], ["H", "4e", 0.3979, 0.0754, 0.4712], ["H", "4e", 0.4671, 0.1376, 0.2308], ["H", "4e", 0.4974, 0.1327, 0.0706], ["S", "4e", 0.3118, 0.0176, 0.8275]], "relaxed_in": "r²SCAN+rVV10", "starting_structure": "a measured one from the Crystallography Open Database"}, "values": {"r²SCAN_gap_without_the_coupling_eV": 2.07, "r²SCAN_gap_with_the_coupling_eV": 2.07, "valence_top_at": "near k = (0.5, 0.08, 0)", "conduction_bottom_at": "zone-boundary point k = (0.5, 0, 0)", "valence_spin_splitting_meV": 0, "valence_spin_splitting_coefficient_α_eV_Å": 0, "conduction_spin_splitting_meV": 0, "conduction_spin_splitting_coefficient_α_eV_Å": 0}, "ground_state": {"method": "r²SCAN+rVV10", "program": "dft", "energy_above_hull_meV_per_atom": 364, "magnetic_order": "none"}, "notes_on_the_results": {"notes": ["Without the coupling, neither edge is a threefold level that lies clear of the other bands, so no split-off energy is given."]}, "run_times": {"this_property": ["r²SCAN single point, 2 runs (76 atoms): 13 s (12 k-points) and 18 s (40 k-points) on 16 vCPUs (AMD EPYC).", "r²SCAN single point with band energies, 2 runs (76 atoms, 12 k-points): 29 s (bands at 42 k-points) and 34 s (bands at 33 k-points) on 16 vCPUs (AMD EPYC).", "r²SCAN+SOC single point with band energies (76 atoms, 12 k-points, with a search for the band edges over many further k-points): 55 s on 16 vCPUs (AMD EPYC).", "Together these used 40 vCPU-minutes."]}}